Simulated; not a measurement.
{"series": "Planar faults in IrAl (CsCl type)", "what_changes": "the fault", "about": "These values are gathered from the members' own records, and the series may have further members that aren't given here. A pair of members is compared in the methods that have both. The methods disagree on it if two put it in opposite orders, each by more than any stated margin, and it's otherwise too close to tell if one is within that margin. Signs are counted likewise. A percentage is null where the mean size is within the margin. Agreement between methods doesn't show that they're right.", "quantities": [{"quantity": "the specific resistance at 300 K, in fΩ m²", "methods_and_checks": ["Plane-wave DFT, of a sharp fault that r²SCAN relaxed. A resistance is from the Landauer transmission, and leaves out the perfect crystals' ballistic one. We found no usable measurement of the resistance of a boundary or fault in such a compound. On elemental metals' clean boundaries this method missed its lab check, as in earlier studies, since real polycrystals resisted up to several times as much. These energies haven't been compared with measurements."], "members": [{"member": "Al-rich antiphase boundary on (1 0 0), with the vector 1/2[1 -1 1]", "r²SCAN": 2.21, "PBEsol": 2.07, "LAK": 2.71, "PBEsol+SOC": 3.49}, {"member": "Ir-rich antiphase boundary on (1 0 0), with the vector 1/2[1 -1 1]", "r²SCAN": 13.5, "PBEsol": 11.8, "LAK": 17.8, "PBEsol+SOC": 18.2}, {"member": "Ir-rich antiphase boundary on (1 1 1), with the vector 1/2[1 -1 1]", "note": "In r²SCAN, PBEsol, LAK and PBEsol+SOC: a crystal's potential in the slab strays from its bulk's by over 0.15 eV somewhere, so the slab may be too short.", "r²SCAN": 4.8, "PBEsol": 4.26, "LAK": 6.26, "PBEsol+SOC": 5.72}, {"member": "a fault with a vector of about [0.28 -0.32 0.39], which began as the antiphase boundary on (2 3 1), with the vector 1/2[1 -1 1]", "note": "Its two sides slid by a further 0.9 Å, so its vector is now about [0.28 -0.32 0.39] in the conventional cell's three vectors, and its values aren't those of the ideal antiphase boundary. In r²SCAN and LAK: a crystal's potential in the slab strays from its bulk's by over 0.15 eV somewhere, so the slab may be too short.", "r²SCAN": 5.23, "PBEsol": 4.95, "LAK": 5.89, "PBEsol+SOC": 7.25}, {"member": "a fault with a vector of about [0.34 -0.32 0.29], which began as the antiphase boundary on (1 2 1), with the vector 1/2[1 -1 1]", "note": "Its two sides slid by a further 1.0 Å, so its vector is now about [0.34 -0.32 0.29] in the conventional cell's three vectors, and its values aren't those of the ideal antiphase boundary.", "r²SCAN": 6.03, "PBEsol": 4.97, "LAK": 8.15, "PBEsol+SOC": 6.99}, {"member": "a fault with a vector of about [0.43 -0.36 0.5], which began as the Al-rich antiphase boundary on (2 1 0), with the vector 1/2[1 -1 1]", "note": "Its two sides slid by a further 0.5 Å, so its vector is now about [0.43 -0.36 0.5] in the conventional cell's three vectors, and its values aren't those of the ideal antiphase boundary.", "r²SCAN": 4.61, "PBEsol": 4.21, "LAK": 5.62, "PBEsol+SOC": 5.61}, {"member": "a fault with a vector of about [0.6 -0.7 0.5], which began as the Ir-rich antiphase boundary on (2 1 0), with the vector 1/2[1 -1 1]", "note": "Its two sides slid by a further 0.7 Å, so its vector is now about [0.6 -0.7 0.5] in the conventional cell's three vectors, and its values aren't those of the ideal antiphase boundary.", "r²SCAN": 5.17, "PBEsol": 4.31, "LAK": 7.65, "PBEsol+SOC": 6.59}, {"member": "a fault with a vector of about [0.67 -0.33 0.16], which began as the Al-rich antiphase boundary on (1 1 1), with the vector 1/2[1 -1 1]", "note": "Its two sides slid by a further 1.2 Å, so its vector is now about [0.67 -0.33 0.16] in the conventional cell's three vectors, and its values aren't those of the ideal antiphase boundary. In r²SCAN, PBEsol, LAK and PBEsol+SOC: a crystal's potential in the slab strays from its bulk's by over 0.15 eV somewhere, so the slab may be too short.", "r²SCAN": 5.75, "PBEsol": 4.77, "LAK": 7.23, "PBEsol+SOC": 7.0}, {"member": "a fault with a vector of about [0.67 -0.67 0.5], which began as the antiphase boundary on (1 1 0), with the vector 1/2[1 -1 1]", "note": "Its two sides slid by a further 0.7 Å, so its vector is now about [0.67 -0.67 0.5] in the conventional cell's three vectors, and its values aren't those of the ideal antiphase boundary.", "r²SCAN": 8.12, "PBEsol": 6.98, "LAK": 11.1, "PBEsol+SOC": 9.36}, {"member": "antiphase boundary on (3 1 0), with the vector 1/2[1 -1 1]", "r²SCAN": 3.38, "PBEsol": 3.13, "LAK": 4.16, "PBEsol+SOC": 4.63}], "agreement": {"margin": 0.5, "all methods": {"on_each_member's_sign": {"agree": 10, "disagree": 0}, "on_each_pair's_order": {"agree": 34, "disagree": 1, "too_close_to_tell": 10}}, "PBEsol against r²SCAN": {"on_each_member's_sign": {"agree": 10, "disagree": 0}, "on_each_pair's_order": {"agree": 36, "disagree": 0, "too_close_to_tell": 9}, "mean_difference": -0.735, "mean_absolute_difference_as_percent_of_the_mean_size": 12.5, "mean_absolute_difference_in_changes_between_members_as_percent_of_their_mean_size": 18.1}, "LAK against r²SCAN": {"on_each_member's_sign": {"agree": 10, "disagree": 0}, "on_each_pair's_order": {"agree": 37, "disagree": 0, "too_close_to_tell": 8}, "mean_difference": 1.78, "mean_absolute_difference_as_percent_of_the_mean_size": 30.2, "mean_absolute_difference_in_changes_between_members_as_percent_of_their_mean_size": 43.0}, "PBEsol+SOC against r²SCAN": {"on_each_member's_sign": {"agree": 10, "disagree": 0}, "on_each_pair's_order": {"agree": 36, "disagree": 0, "too_close_to_tell": 9}, "mean_difference": 1.6, "mean_absolute_difference_as_percent_of_the_mean_size": 27.3, "mean_absolute_difference_in_changes_between_members_as_percent_of_their_mean_size": 30.2}}}, {"quantity": "the energy, in J/m²", "methods_and_checks": ["Plane-wave DFT, of a sharp fault that r²SCAN relaxed. A resistance is from the Landauer transmission, and leaves out the perfect crystals' ballistic one. We found no usable measurement of the resistance of a boundary or fault in such a compound. On elemental metals' clean boundaries this method missed its lab check, as in earlier studies, since real polycrystals resisted up to several times as much. These energies haven't been compared with measurements."], "members": [{"member": "a fault with a vector of about [0.28 -0.32 0.39], which began as the antiphase boundary on (2 3 1), with the vector 1/2[1 -1 1]", "note": "Its two sides slid by a further 0.9 Å, so its vector is now about [0.28 -0.32 0.39] in the conventional cell's three vectors, and its values aren't those of the ideal antiphase boundary. In r²SCAN and LAK: a crystal's potential in the slab strays from its bulk's by over 0.15 eV somewhere, so the slab may be too short.", "r²SCAN": 0.951, "PBEsol": 0.876, "RPBE": 0.762}, {"member": "a fault with a vector of about [0.34 -0.32 0.29], which began as the antiphase boundary on (1 2 1), with the vector 1/2[1 -1 1]", "note": "Its two sides slid by a further 1.0 Å, so its vector is now about [0.34 -0.32 0.29] in the conventional cell's three vectors, and its values aren't those of the ideal antiphase boundary.", "r²SCAN": 1.132, "PBEsol": 1.045, "RPBE": 0.922}, {"member": "a fault with a vector of about [0.67 -0.67 0.5], which began as the antiphase boundary on (1 1 0), with the vector 1/2[1 -1 1]", "note": "Its two sides slid by a further 0.7 Å, so its vector is now about [0.67 -0.67 0.5] in the conventional cell's three vectors, and its values aren't those of the ideal antiphase boundary.", "r²SCAN": 0.579, "PBEsol": 0.527, "RPBE": 0.44}, {"member": "antiphase boundary on (3 1 0), with the vector 1/2[1 -1 1]", "r²SCAN": 2.119, "PBEsol": 2.004, "RPBE": 1.824}], "agreement": {"margin": 0.02, "all methods": {"on_each_member's_sign": {"agree": 4, "disagree": 0}, "on_each_pair's_order": {"agree": 6, "disagree": 0}}, "PBEsol against r²SCAN": {"on_each_member's_sign": {"agree": 4, "disagree": 0}, "on_each_pair's_order": {"agree": 6, "disagree": 0}, "mean_difference": -0.0823, "mean_absolute_difference_as_percent_of_the_mean_size": 6.9, "mean_absolute_difference_in_changes_between_members_as_percent_of_their_mean_size": 4.2}, "RPBE against r²SCAN": {"on_each_member's_sign": {"agree": 4, "disagree": 0}, "on_each_pair's_order": {"agree": 6, "disagree": 0}, "mean_difference": -0.208, "mean_absolute_difference_as_percent_of_the_mean_size": 17.4, "mean_absolute_difference_in_changes_between_members_as_percent_of_their_mean_size": 10.2}}}]}